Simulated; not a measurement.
{"formula": "Sr2CrSnO6", "space_group": "C2/m", "property": "magnetocrystalline anisotropy and orbital moments", "method": {"name": "r²SCAN with spin–orbit coupling, in the projected form, by second variation", "program": "dft", "known_error": "Our tests hardly cover such a crystal, and so don't give its error. r²SCAN has no unique form for spins that can tilt. On 60 random magnets with small cells, in the DFT code but with older PAW data and coarser k-meshes, the spin–orbit part in its multicollinear form, which we trust less, differed from the projected form's by a median of 21%, and had the other sign for 6. In the projected form, second variation came within 10% of self-consistent runs for 56 of the 58 of those that had both."}, "notes": ["These values belong to the calculated collinear order, which may well not be the real one, and another order would have others.", "An element's sites are numbered as they come in the structure.", "The remaining notes are on the crystal's structure and ground state.", "r²SCAN+U can choose the wrong magnetic order, or give one to a crystal that really has none.", "With a U, an order of the d orbitals can distort a crystal far more than it really does."], "caution": "Some of these results are doubtful; see the notes after them.", "values": {"anisotropy_constant_MJ_per_m3": 0.016, "anisotropy_energy_meV_per_magnetic_atom": 0.012, "easy_axis": "[0.02 0 1]", "hard_axis": "[1 0 0.96]", "direction_is_clear_of_the_known_error": false, "spin_magnetisation_T": 0.19, "orbital_moments_μB": {"spins along [0.02 0 1]": {"Cr": -0.045}, "spins along b": {"Cr": -0.044}}}, "structure": {"cell": {"a": 9.666, "b": 5.528, "c": 5.58, "beta": 124.83}, "sites": [["Sr", "4i", 0.2509, 0, 0.7535], ["Cr", "2a", 0, 0, 0], ["Sn", "2d", 0, 0.5, 0.5], ["O", "4i", 0.2466, 0, 0.298], ["O", "8j", 0.0268, 0.241, 0.7879]], "relaxed_in": "r²SCAN+U (U = 1 eV on Cr)", "starting_structure": "a calculated one from the Alexandria database"}, "ground_state": {"method": "r²SCAN+U", "program": "dft", "energy_above_hull_meV_per_atom": 51, "magnetic_order": "ferromagnetic"}, "notes_on_the_results": {"notes": ["These values may be far off, even in sign, since it is an insulator whose Cr has 2 of one spin's d orbitals, and none of the other's, over 80% full.", "Spin–orbit coupling is added to the collinear state by second variation. In r²SCAN the spin moments within atomic spheres are Cr 1.65, O1 0.03 μB. This calculation leaves out the U, so its moments and gap differ from the ground state's. Without spin–orbit coupling, and on a rough k-mesh, the gap is about 0.2 eV.", "The easiest direction comes out as [0.02 0 1]. Spins along b cost 0.0120 meV per magnetic atom more, and along [1 0 0.96], the hardest, 0.3350. The barrier between the first two is K = 0.016 MJ/m³. K is less than semilocal functionals usually miss by in an insulator, so which direction is easier isn't settled.", "In meV per magnetic atom, the energy along b less that along [0.02 0 1] is made of +0.0120 from spin–orbit coupling in second variation and +0.0000 from the dipolar fields between the atoms (without a sample's shape). Half the change in each element's spin–orbit energy is Sr −0.0023, Cr +0.0125, Sn +0.0008, O +0.0009. That splits what two elements cause together equally between them, and would add up to the first part if second order were exact.", "Orbital moments are means over a site's atoms, projected on orthogonalised (Löwdin) atomic orbitals, in second variation, and positive where parallel to the atom's spin.", "The anisotropy field 2|K|/M would be 0.207 T and the hardness 0.74, but no field, magnetic hardness or energy product is given as a value, since K's sign isn't settled.", "The dipolar part is summed over the spin density of the run without spin–orbit coupling. It leaves out each atom's field on itself, taking an atom to be all the points that lie nearest to it. With touching spheres as the atoms, it would be −0.0001 meV per magnetic atom, in place of +0.0000.", "In its projected form, r²SCAN sees the spin density only along the direction that is being tested, so a tilt of the spins away from that direction has no exchange field.", "The finest k-mesh has 512 points, with a smearing of 0.05 eV. The directions are compared by their free energies at that smearing. The PAW data and the cutoff, of 594 eV, are the defaults of the DFT code.", "The anisotropy is for 0 K, and includes the dipolar energy. We haven't tested the orbital moments against measurements. The anisotropy belongs to the distorted crystal, and can be quite different in space group Fm-3m, with which the relaxation began.", "The remaining notes are on the crystal's structure and ground state.", "The crystal's relaxation began in space group Fm-3m with 10 atoms in the primitive cell, and didn't keep that symmetry.", "In our tests on oxides of tetravalent or pentavalent Cr, so narrow a gap in r²SCAN with a U was typically a quarter of HSE06's. So it may be several times too narrow, though the only one that we could set against measurement was too wide."]}, "run_times": {"this_property": ["r²SCAN single point (20 atoms, 64 k-points, spin-polarised): 34 s on 4 vCPUs (Intel Xeon).", "NumPy and SciPy, dipolar sum over the spin density: 12 s on 4 vCPUs (Intel Xeon).", "r²SCAN single point with force-theorem magnetic anisotropy, continued from the converged state, 2 runs (20 atoms, 64 k-points, spin-polarised): 1.7 min and 5.3 min (512-point k-mesh for the non-self-consistent bands) on 4 vCPUs (Intel Xeon).", "Together these used 31 vCPU-minutes."]}}